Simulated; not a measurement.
{"formula": "KPuSn2Cl8", "space_group": "P-1", "property": "refractive index and optical absorption", "method": {"name": "r²SCAN+rVV10 by independent particles, moved to HSE06's gap, without excitons, local fields, phonons or spin–orbit coupling", "program": "dft", "known_error": "We have no test on magnets, and in our tests on 54 other crystals with direct gaps over 1.2 eV, it missed the refractive index measured below the gap by 3% on average."}, "notes": ["Spin–orbit coupling, which is left out, splits a partly filled f shell, and may change the gap and this spectrum markedly.", "The onsets share the error of HSE06's gap. We have no test on such magnets, and in our tests on four magnetic dioxides of actinides HSE06 missed the measured gap by 0.3 eV on average.", "Coordinates of k are in the reciprocal axes of the conventional cell.", "The remaining notes are on the crystal's structure and ground state.", "A partly filled 5f shell has several states in r²SCAN, and a calculation can end in one that is up to 0.1 eV per atom above the lowest, with another gap and another ranking of the magnetic orders.", "r²SCAN puts the filled 5f levels of plutonium too high and the empty ones too low, so the real gap may be much wider than r²SCAN's, as it was by 1.5 to 2 eV in our tests of three dioxides.", "With spin–orbit coupling a gap in r²SCAN+rVV10 is usually too narrow, so it needn't be nearer the real one than the gap without.", "r²SCAN+rVV10 can choose the wrong magnetic order, or give one to a crystal that really has none."], "caution": "Some of these results are doubtful; see the notes after them.", "structure": {"cell": {"a": 5.965, "b": 6.706, "c": 9.13, "alpha": 86.59, "beta": 88.27, "gamma": 89.82}, "sites": [["K", "1a", 0, 0, 0], ["Pu", "1b", 0, 0, 0.5], ["Sn", "2i", 0.5302, 0.501, 0.2432], ["Cl", "2i", 0.2185, 0.8183, 0.2778], ["Cl", "2i", 0.2547, 0.3384, 0.4573], ["Cl", "2i", 0.2727, 0.88, 0.7244], ["Cl", "2i", 0.2594, 0.3738, 0.0625]], "relaxed_in": "r²SCAN+rVV10", "starting_structure": "a calculated one from the Alexandria database"}, "values": {"refractive_index_at_long_wavelengths": 1.8, "electronic_permittivity": 3.23, "refractive_index_at_589_nm": 1.83, "refractive_index_at_589_nm_by_polarisation": {"at 28° from a": 1.8, "at 42° from b": 1.84, "at 40° from c": 1.85}, "birefringence_at_long_wavelengths": 0.048, "birefringence_at_589_nm": 0.054, "abbe_number": 33, "onset_of_direct_absorption_at_1_per_μm_eV": 4.62, "onset_above_band_gap_eV": 1.3, "onset_of_direct_absorption_at_10_per_μm_eV": 5.81, "direct_absorption_at_589_nm_per_μm": 0, "efficiency_of_an_ideal_solar_cell_0.5_μm_thick_by_direct_absorption_percent": 0.5}, "ground_state": {"method": "r²SCAN+rVV10", "program": "dft", "energy_above_hull_meV_per_atom": 65, "magnetic_order": "ferromagnetic", "kind_of_order_is_decided_in_this_method": false}, "notes_on_the_results": {"notes": ["Every transition is moved up by 2.25 eV, which makes the least direct gap 3.35 eV, as in HSE06. The band gap in HSE06 is 3.32 eV, and without phonons nothing is absorbed between the two.", "The transition across r²SCAN+rVV10's least direct gap, at the zone-boundary point k = (0.5, 0.5, 0.5), is forbidden or nearly so: its Kane energy 2|p|²/m is under 0.01 eV. No transition at that point up to 3.0 eV higher has a mean Kane energy of 1 eV.", "Direct absorption that is under 1 per μm, but can still matter in a thick piece, begins at the least direct gap of 3.35 eV.", "Some polarisation reaches 1 per μm at 3.49 eV, but from 3.78 to 4.60 eV none does, and only at 4.64 eV do they all. The first polarisation lies at 34° from b and the last at 41° from a, 86° apart. In between, the strongest absorption falls back to 0.00 per μm, at 3.90 eV.", "Up to 10 eV, the mean ε₂, smoothed by 0.1 eV, has peaks of 3.7 at 6.9 eV, 3.8 at 7.6 eV and 4.1 at 8.9 eV.", "The shift exceeds the gap that it corrects, so the strength of the absorption near the edge is uncertain. Where that absorption is strong, the index is uncertain too, even at long wavelengths. In a magnet one shift for all transitions is crude, and those within an ion's own shell, which colour many such crystals, are missing. With Pu, spin–orbit coupling could lower the edge by anything from almost nothing to about 1.2 eV, and no value from this spectrum is corrected for that. If p, d or f levels of Pu form a band edge, spin–orbit coupling mixes them, which can brighten a weak or forbidden transition, though not one that parity forbids, and can shrink the spread between polarisations. r²SCAN+rVV10 misplaces the f levels of Pu, so the transitions from or to them are unreliable.", "A weaker band lies below the main absorption, and the onset at 1 per μm may be either's.", "The remaining notes are on the crystal's structure and ground state.", "The ground state's moments on plutonium are the spins alone, without the orbital moments that spin–orbit coupling brings. The real moments on plutonium, and their order, may be quite different, or they may vanish.", "The magnetic order is undecided, since the lowest states are too close to rank with confidence."]}, "run_times": {"this_property": ["HSE06 single point with band energies, 2 runs (12 atoms, 24 k-points, bands at 4 k-points, spin-polarised): 10 to 14 min each on 16 vCPUs (Intel Xeon).", "PBEsol+U single point, 2 runs (12 atoms, 8 k-points, spin-polarised): 23 to 42 s each on 4 vCPUs (Intel Xeon).", "PBEsol+U search for the lowest filling of the orbitals (12 atoms, 8 k-points, spin-polarised, light settings): 63 s on 4 vCPUs (Intel Xeon).", "r²SCAN+rVV10 single point with independent-particle optics, 2 runs (12 atoms, 120 k-points, spin-polarised): 4.2 min (1 k-point for the optics, 32 empty bands) and 23 min (76 empty bands, k·p interpolation between the k-points) on 16 vCPUs (Intel Xeon).", "Together these used 14 vCPU-hours."]}}